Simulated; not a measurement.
{"material": "amorphous Hf₆₅Al₂₈Zr₇ oxide", "family": "amorphous high-κ oxides", "design": {"base": "Hf", "second": "Zr", "second_percent": 7, "third": "Al", "third_percent": 28, "fourth": null, "fourth_percent": 0, "nitrogen": 0}, "nominal_atomic_percent": {"Al": 9.79, "Hf": 22.73, "O": 65.03, "Zr": 2.45}, "method": "One cell of this glass, which learned potentials quenched from the melt and DFT then relaxed. One cell's values scatter about the glass's. Springs kept the hot anions from pairing. So fast a quench leaves more disorder than a real glass has, and the composition may really crystallise or unmix. VASP then calculated the cells in r²SCAN+rVV10 at one k-point, without spin. A cell counts as relaxed if no force is over 0.15 eV/Å. A learned potential proposes how the ions follow a strain or a field, and directions in which it slides are pinned. That can leave one cell's modulus a fifth too high. The moduli are Voigt's averages, an upper bound. Neighbours are counted within 1.32 times the cation's usual distance to its three nearest anions, and their means are over the cations. The mean bond length averages each kind of bond's median. The formation energy is from the elements' crystals and molecules, whose runs had their own cutoff and k-meshes, with no correction. The electrons' responses are plain r²SCAN's. The spectrum is of independent electrons on a finer mesh, with the empty bands raised by HSE06's shift. Tauc's line is fitted where α is 30,000 to 200,000 per cm, and no gap is given where it ends well below the cells' lowest transitions. The index is at 633 nm, from ε∞ in a finite field, with that spectrum's dispersion.", "check_against_measurements": {"summary": "Against measurements on dense films and bulk glasses of oxides and oxynitrides, this method's mean error, and its root-mean-square error in a change, were: density 1% low and 5% (45 cases); Young's modulus 18% low and 21% (29 cases); index 1% high and 3% (34 cases); dielectric constant κ 3% low and 37% (76 cases); Tauc gap 13% low and 23% (31 cases, and 1 with no value). Over amorphous materials of all sorts, they were 1% high and 2% for 50 bond lengths, and 1% high and 13% for 53 coordination numbers. No formation energy or thermal conductivity was compared.", "properties": {"density": {"bar": "met", "least_change_taken_as_resolved": "12%"}, "Young's modulus": {"bar": "missed, with an error in a change of 21% (23% among films), against a bar of 11% and 64% for predicting no change", "least_change_taken_as_resolved": "26%"}, "refractive index": {"bar": "missed, with an error in a change of 4.1% among films, against a bar of 3.5% and 19% for predicting no change", "least_change_taken_as_resolved": "7%"}, "dielectric constant κ": {"bar": "missed, with an error in a change of 37% (45% among films), against a bar of 15% and 90% for predicting no change", "least_change_taken_as_resolved": "57%"}, "Tauc gap": {"bar": "missed, with an error in a change of 23%, against a bar of 9% and 39% for predicting no change", "least_change_taken_as_resolved": "26%"}, "mean bond length": {"bar": "missed, with an error in a change of 2.7% among films, against a bar of 2% and 22% for predicting no change", "least_change_taken_as_resolved": "4%"}, "mean coordination number": {"bar": "missed, with an error in a change of 13% (15% among films), against a bar of 10% and 69% for predicting no change", "least_change_taken_as_resolved": "17%"}}}, "atoms_in_the_cell": {"Al": 10, "Hf": 23, "O": 67, "Zr": 3}, "density_g_per_cm3": 7.641, "youngs_modulus_gpa": 148.358, "mean_coordination": 5.861, "mean_bond_length_angstrom": 2.032, "formation_energy_ev_per_atom": -3.599, "static_dielectric_constant": 17.805, "refractive_index": 1.997, "tauc_gap_ev": 5.423, "bulk_modulus_gpa": 155.701, "shear_modulus_gpa": 55.308, "electronic_dielectric_constant": 3.88, "hse06_gap_between_levels_at_gamma_ev": 5.333, "failures": [], "structure_from_the_learned_potential": {"cubic_cell_side_angstrom": 10.752, "positions_angstrom": {"Al": [[8.574, 7.506, 1.68], [6.973, 8.622, 4.238], [1.086, 0.385, 9.663], [8.486, 0.958, 2.582], [8.544, 6.023, 5.088], [3.358, 1.614, 7.392], [7.914, 0.614, 5.436], [2.72, 5.192, 4.978], [9.381, 6.076, 10.081], [8.013, 4.831, 8.16]], "Hf": [[4.202, 1.681, 10.31], [3.952, 4.407, 8.033], [3.077, 1.803, 4.414], [6.428, 3.385, 3.614], [0.485, 6.56, 3.617], [0.478, 1.565, 6.47], [8.737, 2.328, 9.926], [2.274, 6.373, 10.403], [0.844, 3.568, 9.405], [0.162, 8.81, 0.439], [5.974, 6.903, 9.212], [5.14, 10.696, 2.724], [6.124, 4.209, 0.42], [2.909, 4.193, 1.989], [9.664, 4.213, 2.027], [0.665, 1.054, 2.502], [6.472, 1.738, 7.968], [5.715, 6.316, 5.936], [10.23, 9.328, 4.619], [7.272, 10.231, 0.109], [0.222, 5.474, 7.092], [4.777, 9.79, 6.895], [3.877, 9.235, 10.45]], "O": [[2.22, 2.263, 2.334], [4.703, 0.662, 8.448], [8.014, 2.996, 7.969], [7.183, 7.718, 2.7], [3.837, 0.589, 5.957], [4.881, 4.97, 9.656], [7.355, 7.301, 5.333], [2.144, 8.364, 0.477], [0.217, 6.917, 10.345], [0.32, 10.037, 6.232], [1.229, 8.649, 3.832], [0.992, 5.233, 5.274], [2.745, 0.28, 10.4], [0.403, 3.396, 7.358], [10.224, 7.848, 2.252], [4.44, 8.716, 1.965], [4.289, 3.145, 0.869], [5.331, 4.723, 2.444], [8.393, 1.17, 0.783], [10.652, 1.682, 9.287], [2.468, 2.638, 6.183], [3.82, 5.5, 6.303], [6.289, 6.313, 0.478], [10.051, 4.92, 8.928], [6.85, 4.803, 4.938], [9.929, 7.366, 5.017], [7.727, 0.531, 9.198], [1.779, 0.654, 7.867], [5.584, 7.889, 7.299], [5.461, 9.569, 4.436], [1.085, 1.198, 4.524], [9.331, 5.363, 3.665], [8.704, 8.779, 0.388], [0.827, 4.918, 2.409], [9.893, 2.29, 2.663], [8.206, 9.723, 4.847], [4.92, 2.861, 7.216], [1.937, 4.394, 0.146], [9.336, 1.278, 6.13], [6.096, 2.409, 9.97], [7.119, 10.45, 2.25], [3.415, 6.095, 1.333], [5.009, 1.854, 3.475], [7.601, 1.672, 4.023], [5.145, 0.131, 0.599], [3.167, 10.621, 3.338], [4.937, 7.076, 4.172], [8.936, 5.919, 1.019], [10.197, 3.419, 0.222], [0.524, 9.505, 9.257], [3.935, 7.281, 9.716], [0.844, 7.318, 7.431], [3.301, 3.879, 4.008], [8.98, 5.357, 6.662], [9.828, 10.571, 3.058], [3.187, 8.774, 5.965], [7.549, 3.566, 1.981], [5.967, 8.854, 10.004], [0.487, 0.069, 0.726], [2.963, 2.729, 8.939], [8.032, 6.579, 9.039], [2.035, 5.21, 8.518], [6.564, 0.326, 6.545], [3.431, 9.323, 8.416], [2.537, 6.553, 3.839], [7.831, 4.24, 10.048], [6.262, 5.344, 7.656]], "Zr": [[3.256, 8.566, 3.999], [5.23, 6.797, 2.146], [1.593, 9.089, 7.481]]}}, "structure_relaxed_by_dft": {"cubic_cell_side_angstrom": 10.753, "positions_angstrom": {"Al": [[8.565, 7.504, 1.674], [6.962, 8.624, 4.229], [1.094, 0.372, 9.672], [8.506, 0.972, 2.574], [8.539, 6.029, 5.092], [3.37, 1.619, 7.4], [7.917, 0.613, 5.429], [2.704, 5.186, 4.983], [9.355, 6.018, 10.095], [7.994, 4.84, 8.149]], "Hf": [[4.222, 1.686, 10.305], [3.949, 4.407, 8.028], [3.084, 1.818, 4.419], [6.429, 3.384, 3.607], [0.471, 6.565, 3.623], [0.487, 1.555, 6.479], [8.732, 2.333, 9.927], [2.27, 6.373, 10.396], [0.848, 3.559, 9.411], [0.144, 8.789, 0.418], [5.98, 6.919, 9.205], [5.134, 10.701, 2.715], [6.132, 4.218, 0.424], [2.903, 4.194, 1.978], [9.676, 4.205, 2.04], [0.693, 1.022, 2.512], [6.487, 1.729, 7.974], [5.699, 6.317, 5.927], [10.22, 9.335, 4.642], [7.267, 10.237, 0.12], [0.217, 5.466, 7.097], [4.779, 9.797, 6.903], [3.874, 9.232, 10.464]], "O": [[2.213, 2.274, 2.33], [4.709, 0.669, 8.456], [8.005, 3.01, 7.963], [7.173, 7.727, 2.692], [3.841, 0.598, 5.958], [4.884, 4.96, 9.654], [7.34, 7.3, 5.318], [2.134, 8.354, 0.463], [0.198, 6.885, 10.352], [0.324, 10.044, 6.249], [1.209, 8.665, 3.83], [0.977, 5.213, 5.275], [2.757, 0.284, 10.408], [0.417, 3.386, 7.366], [10.219, 7.834, 2.243], [4.429, 8.728, 1.948], [4.3, 3.15, 0.87], [5.355, 4.732, 2.436], [8.406, 1.168, 0.776], [10.655, 1.669, 9.307], [2.487, 2.655, 6.195], [3.811, 5.5, 6.298], [6.285, 6.318, 0.468], [10.059, 4.902, 8.923], [6.832, 4.799, 4.942], [9.914, 7.368, 5.022], [7.722, 0.531, 9.202], [1.795, 0.659, 7.879], [5.577, 7.896, 7.285], [5.451, 9.57, 4.421], [1.102, 1.202, 4.537], [9.33, 5.352, 3.678], [8.694, 8.783, 0.389], [0.83, 4.935, 2.396], [9.922, 2.28, 2.652], [8.196, 9.722, 4.839], [4.925, 2.853, 7.234], [1.951, 4.391, 0.141], [9.342, 1.265, 6.128], [6.131, 2.412, 9.985], [7.12, 10.466, 2.254], [3.406, 6.103, 1.343], [5.016, 1.854, 3.477], [7.62, 1.683, 4.017], [5.155, 0.134, 0.596], [3.154, 10.64, 3.326], [4.926, 7.086, 4.162], [8.92, 5.907, 1.038], [10.189, 3.439, 0.217], [0.528, 9.496, 9.251], [3.94, 7.277, 9.718], [0.877, 7.306, 7.427], [3.307, 3.89, 4.003], [8.97, 5.364, 6.667], [9.835, 10.572, 3.065], [3.186, 8.801, 5.958], [7.557, 3.544, 1.971], [5.966, 8.861, 10.003], [0.498, 0.043, 0.727], [2.974, 2.727, 8.947], [8.032, 6.577, 9.038], [2.028, 5.204, 8.519], [6.563, 0.326, 6.536], [3.439, 9.325, 8.423], [2.52, 6.561, 3.866], [7.848, 4.271, 10.041], [6.244, 5.355, 7.652]], "Zr": [[3.24, 8.571, 3.997], [5.223, 6.801, 2.138], [1.602, 9.086, 7.482]]}}, "run_times": ["melt and quench on the learned potential PET-MAD-S 1.6 (with VASP's single points, to correct its pressure), 6 runs (100 to 103 atoms): 4,215 to 7,000 s each on 4 vCPUs (AMD EPYC, Intel Xeon).", "r²SCAN+rVV10 relaxation in VASP, 6 runs (100 to 103 atoms): 258 to 512 s each on 16 vCPUs (AMD EPYC, Intel Xeon).", "r²SCAN response to a field in VASP, 4 runs (100 to 103 atoms): 1,171 to 2,415 s each on 16 vCPUs (AMD EPYC).", "r²SCAN+rVV10 force constants in VASP, 4 runs (100 to 103 atoms): 611 to 1,285 s each on 16 vCPUs (AMD EPYC, Intel Xeon).", "r²SCAN+rVV10 elastic constants in VASP, 6 runs (100 to 103 atoms): 787 to 1,436 s each on 16 vCPUs (AMD EPYC, Intel Xeon).", "HSE06 levels in VASP, 4 runs (100 to 103 atoms): 172 to 316 s each on 16 vCPUs (AMD EPYC, Intel Xeon).", "r²SCAN optical spectrum in VASP, 4 runs (100 to 103 atoms): 576 to 942 s each on 16 vCPUs (AMD EPYC, Intel Xeon)."]}